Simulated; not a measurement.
{"formula": "Tl2AgHg2Br8", "space_group": "C2/m", "property": "plasma frequency and Fermi velocity", "method": {"name": "r²SCAN+rVV10", "program": "The DFT code and BoltzTraP2 26.3.1", "known_error": "In our tests on 28 metals, its plasma frequencies missed the measured ones by 13% in the median and were mostly too high, most of all in the magnets Fe and FeSn, at 1.7 and 2.6 times the measured."}, "notes": ["BoltzTraP2 interpolated the bands from 429 irreducible k-points. The sums over the Fermi surface are at 300 K, without spin–orbit coupling. The plasma frequency is Drude's, unscreened. All electrons are taken to have one mean free path λ, which isn't calculated. Correlations that make electrons heavier are left out."], "caution": "Some of these results are doubtful; see the notes after them.", "values": {"plasma_frequency_eV": 1.31, "rms_fermi_velocity_1e5_m_per_s": 3.78, "resistivity_times_mean_free_path_1e-16_ohm_m2": 108, "lowest_plasma_frequency_eV": 0.06, "highest_plasma_frequency_eV": 2.27, "resistivity_times_mean_free_path_along_best_axis_1e-16_ohm_m2": 36.1, "resistivity_times_mean_free_path_along_worst_axis_1e-16_ohm_m2": null}, "structure": {"cell": {"a": 11.828, "b": 7.01, "c": 9.848, "beta": 106.35}, "sites": [["Tl", "4i", 0.4014, 0, 0.1674], ["Ag", "2a", 0, 0, 0], ["Hg", "4i", 0.1385, 0, 0.3976], ["Br", "4i", 0.0784, 0, 0.7024], ["Br", "4i", 0.3535, 0, 0.5055], ["Br", "8j", 0.1484, 0.2555, 0.1315]], "relaxed_in": "r²SCAN+rVV10", "starting_structure": "a calculated one, made by putting other elements into a structure from the Materials Project or the Crystallography Open Database and relaxing it with the learned potential PET-OMat"}, "ground_state": {"method": "r²SCAN+rVV10", "program": "dft", "energy_above_hull_meV_per_atom": 10, "magnetic_order": "none"}, "notes_on_the_results": {"notes": ["The plasma frequency is 2.27 eV along b, 0.10 at 7° from the normal to the bc plane and 0.06 at 7° from c, with a root mean square of 1.31. On their own k-mesh, these sums have 0.14 states per eV and atom at the Fermi level.", "The resistivity times λ is 36.1 × 10⁻¹⁶ Ω m² along b, 21000 at 6° from the normal to the bc plane and 53000 at 6° from c, with a harmonic mean of 108. A product of over 999 isn't given as a value, since it is only rough, and the k-mesh's noise can make it far too low.", "A plasma frequency under 0.2 eV may be mostly the k-mesh's noise.", "Its free electrons move almost only along one direction. Such a metal often opens a gap by a Peierls distortion, which needs a larger cell or less symmetry than the relaxation allows.", "The remaining notes are on the crystal's structure and ground state.", "The crystal's strongest bonds, judged by their lengths, formed layers before its relaxation, and now form a three-dimensional network.", "The ground state's Fermi level lies about 0.4 eV above a gap of about 0.6 eV, with 1 electron between them for every 13 atoms, and about 0.4 eV below a gap of about 1.3 eV, with 1 hole between them for every 13 atoms."]}, "run_times": {"this_property": ["r²SCAN+rVV10 single point with band energies, 5 runs (13 atoms, 128 k-points): from 9 s (bands at 60 k-points) to 50 s (bands at 320 k-points) on 16 vCPUs, summing to 2.9 min.", "BoltzTraP2, band interpolation and Boltzmann transport, 3 runs (13 atoms, 1 band): from 2 s (429 irreducible k-points) to 3 s (162 irreducible k-points) on 4 vCPUs (AMD EPYC), summing to 8 s.", "Together these used 46 vCPU-minutes."]}}